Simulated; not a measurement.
{"formula": "ScCu5Sn2", "space_group": "P4/mmm", "property": "orbital make-up of the electronic states", "method": {"name": "r²SCAN, with Löwdin's projections of the states", "program": "our DFT code", "known_error": "In our tests on 61 crystals, our DFT code and VASP agreed within 0.05 eV on a centre and 1 point on a share nine times in ten, but another choice of orbitals often changes a share by 10 to 60% of itself, and typically moves a centre by 0.1 eV, or by 0.3 for an early metal's d and 0.7 for a metal's p."}, "notes": ["Our DFT code projects the states on free atoms' orbitals, made orthogonal by Löwdin's method, and our own script averages over energy, so counts and shares are approximate.", "A shell's centre is the mean energy of the middle 80% of its filled states, over all its element's atoms, and its marks are the means around their 10% and 90% points. Its count includes its share of the bonds, so a formally empty shell has one too.", "Energies are from the Fermi level, and states are counted down to −12 eV, or −17 for Sc 3d, Sn 5s and Sn 5p. A shell may have gaps between its marks, so its centre is a mean and needn't be a level. Weight in a distant band can pull a mark far out, and the centre too.", "Densities of states are of both spins, and are converged to about 5%, except beside narrow peaks and in dips. Those at the Fermi level are averaged over about 0.1 eV, so beside a steep edge they take in its tail.", "The rest of the states lies in shells that aren't named, such as most elements' outer s, or in no orbital, as between the atoms. Most metals' empty p shells aren't projected on, so their neighbours' counts and shares take in part of that weight.", "The d shell of Sc is wide enough to take in part of the neighbours' states, so its weight in the filled states and at the Fermi level can be too high.", "These states are calculated without spin–orbit coupling, which would split Sn 5p.", "The remaining notes are on the crystal's structure and ground state.", "r²SCAN puts grey tin, the reference for Sn, about 0.1 eV per atom too far below white tin, the metal (against the real difference in Mehl et al., arXiv:2010.07168). So a metal's formation energy can be about 0.1 eV too high for each Sn atom, as our fit to measured intermetallics also finds, with a wide scatter. That changes its energy above the hull only where elemental Sn is a competing phase."], "structure": {"cell": {"a": 4.267, "c": 6.727}, "sites": [["Sc", "1a", 0, 0, 0], ["Cu", "1d", 0.5, 0.5, 0.5], ["Cu", "4i", 0, 0.5, 0.2728], ["Sn", "1b", 0, 0, 0.5], ["Sn", "1c", 0.5, 0.5, 0]], "relaxed_in": "r²SCAN", "starting_structure": "a calculated one from the Open Quantum Materials Database"}, "values": {"filled_shells": {"Sc 3d": {"electrons_per_atom": 2.1, "centre_eV": -2.19, "lower_mark_eV": -5.9, "upper_mark_eV": -0.2}, "Cu 3d": {"electrons_per_atom": 9.8, "centre_eV": -3.39, "lower_mark_eV": -4.4, "upper_mark_eV": -2.3}, "Sn 5s": {"electrons_per_atom": 1.5, "centre_eV": -8.4, "lower_mark_eV": -10.3, "upper_mark_eV": -2.8}, "Sn 5p": {"electrons_per_atom": 3.5, "centre_eV": -3.78, "lower_mark_eV": -6.4, "upper_mark_eV": -0.9}}, "states_at_the_fermi_level_per_eV_per_atom": 0.32, "mean_states_per_eV_per_atom_in_ranges_from_the_fermi_level": {"−1.5 to 0 eV": 0.39, "−0.3 to 0 eV": 0.33, "0 to 0.3 eV": 0.3, "0 to 1.5 eV": 0.31}, "shares_at_the_fermi_level_percent": {"Sc 3d": 35, "Sn 5p": 21, "Cu 3d": 16, "Sn 5s": 2, "the rest": 25}, "states_at_the_fermi_level_per_eV_per_atom_of_its_element": {"Sc 3d": 0.91, "Cu 3d": 0.083, "Sn 5s": 0.028, "Sn 5p": 0.28}}, "ground_state": {"method": "r²SCAN", "program": "our DFT code", "energy_above_hull_meV_per_atom": 125, "magnetic_order": "none"}, "notes_on_the_results": {"notes": ["Within 1.5 eV of the Fermi level the density of states, per eV and atom and averaged over about 0.1 eV, is highest (0.53) at the lower end of that range. Within 1.5 eV of the Fermi level it is lowest (0.25) at +0.70 eV."]}, "run_times": {"this_property": ["Our DFT code, r²SCAN single point with density of states (8 atoms, 384 k-points, 2,250-point k-mesh for the density of states): 28 s on 4 vCPUs (AMD EPYC)."]}}